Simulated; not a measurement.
{"formula": "CeAmIn6", "space_group": "P4/mmm", "property": "plasma frequency and Fermi velocity", "method": {"name": "r²SCAN", "program": "The DFT code and BoltzTraP2 26.3.1", "known_error": "In our tests on 28 metals, its plasma frequencies missed the measured ones by 13% in the median and were mostly too high, most of all in the magnets Fe and FeSn, at 1.7 and 2.6 times the measured."}, "notes": ["BoltzTraP2 interpolated the bands from 6875 irreducible k-points. The sums over the Fermi surface are at 300 K, without spin–orbit coupling. The plasma frequency is Drude's, unscreened. All electrons are taken to have one mean free path λ, which isn't calculated. Correlations that make electrons heavier are left out.", "In reality an actinide's 5f bands are much changed by spin–orbit coupling and by correlation, which are left out, so these figures are only a rough guide wherever those bands reach the Fermi level.", "These are the figures of the magnetic order that is given, and can change much with that order.", "Where Ce's 4f states lie at the Fermi level, their correlation can make the real velocity and plasma frequency far lower.", "The remaining notes are on the crystal's structure and ground state.", "Nearly all the compounds of Am from which the hull is built are copies of like elements' compounds, so a missing competing phase is likelier than usual.", "r²SCAN leaves the 4f electron of trivalent Ce at the Fermi level, which can make an insulator a metal. A partly filled 4f shell has several states in r²SCAN, and a calculation can end in one that is up to 0.1 eV per atom above the lowest.", "A partly filled 5f shell has several states in r²SCAN, and a calculation can end in one that is up to 0.1 eV per atom above the lowest, with another gap and another ranking of the magnetic orders. In our tests, r²SCAN's volumes for metals with moments on americium ran from 4 to 15% too large. In our tests against measurement, r²SCAN bound trivalent americium too weakly, by about 0.8 eV for each Am atom, and tetravalent by 0.4. So it can make americium divalent where it really isn't.", "The ground state's moments on americium are the spins alone, without the orbital moments that spin–orbit coupling brings. In trivalent americium, the usual kind, the orbital moment cancels the spin, so americium may really have no moment.", "r²SCAN can give a metal moments that are too large, or that the real one lacks, and can choose the wrong order."], "structure": {"cell": {"a": 4.686, "c": 9.364}, "sites": [["Ce", "1a", 0, 0, 0], ["Am", "1b", 0, 0, 0.5], ["In", "1c", 0.5, 0.5, 0], ["In", "1d", 0.5, 0.5, 0.5], ["In", "4i", 0, 0.5, 0.2526]], "relaxed_in": "r²SCAN", "starting_structure": "a guess, made by putting other elements into another crystal's structure, with its cell estimated from like compounds, by learned potentials and a fit to DFT's volumes"}, "values": {"plasma_frequency_eV": 3.66, "rms_fermi_velocity_1e5_m_per_s": 5.08, "resistivity_times_mean_free_path_1e-16_ohm_m2": 20.7, "lowest_plasma_frequency_eV": 3.55, "highest_plasma_frequency_eV": 3.72, "resistivity_times_mean_free_path_along_best_axis_1e-16_ohm_m2": 19.6, "resistivity_times_mean_free_path_along_worst_axis_1e-16_ohm_m2": 23.4}, "ground_state": {"method": "r²SCAN", "program": "dft", "energy_above_hull_meV_per_atom": 0, "magnetic_order": "antiferromagnetic"}, "notes_on_the_results": {"notes": ["The plasma frequency is 3.72 eV in the ab plane and 3.55 along c, with a root mean square of 3.66. On their own k-mesh, these sums have 0.51 states per eV and atom at the Fermi level.", "The resistivity times λ is 19.6 × 10⁻¹⁶ Ω m² in the ab plane and 23.4 along c, with a harmonic mean of 20.7.", "The remaining notes are on the crystal's structure and ground state.", "Spin–orbit coupling, which is left out, splits the 5f bands of americium, and DFT can miss strong correlation in them, so the real states at the Fermi level may be quite different."]}, "run_times": {"this_property": ["r²SCAN single point with band energies, 46 runs (16 atoms, 243 k-points, spin-polarised): from 66 s (bands at 27 k-points) to 7.6 min (bands at 687 k-points) on 16 vCPUs (AMD EPYC), summing to 3.9 h.", "BoltzTraP2, band interpolation and Boltzmann transport, 6 runs (16 atoms, 20 bands): from 4 s (27 irreducible k-points) to 41 s (2,326 irreducible k-points) on 4 vCPUs, summing to 82 s.", "BoltzTraP2, band interpolation and Boltzmann transport (16 atoms, 20 bands, 6,875 irreducible k-points): 4.5 min on 32 vCPUs (AMD EPYC).", "Together these used 64 vCPU-hours."]}}